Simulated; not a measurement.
{"formula": "Cs2TlAg2Br7", "space_group": "I4/mmm", "property": "relaxed structure and formation energy", "method": {"name": "r²SCAN+rVV10", "program": "our DFT code"}, "notes": ["A learned potential took the relaxation's first steps, and DFT finished it. No distortion of lower symmetry was looked for, except any that an order of spins or orbitals brings, so the crystal may be unstable against one.", "The values with spin–orbit coupling rest on a further run, with no atom moved. All the others leave it out. In our tests on six compounds, our DFT code and VASP differed by 0.01 eV per atom on average in the coupling's effect on the formation energy.", "The hull is built from a list of measured and predicted phases of these elements, in the same method. Most of those were relaxed by a learned potential and then loosely by DFT, which in a few left the potential's cell as it was.", "In our tests the cohesive energies of 22 transition metals missed by 0.4 eV per atom on average, and a compound carries its elements' errors in proportion.", "Without spin–orbit coupling, which lowers free atoms of Tl, Pb, Bi and Po, the cohesive energy is too high.", "The states at the Fermi level are averaged over about 0.1 eV.", "A label such as Br1 counts that element's sites, in the structure's order.", "The formation energy is relative to bcc Cs, hcp Tl, fcc Ag and solid Br₂.", "Our list of phases has no other structure of this formula, so none was compared."], "caution": "Some of these results are doubtful; see the notes after them.", "structure": {"cell": {"a": 5.347, "c": 27.704}, "sites": [["Cs", "4e", 0, 0, 0.1786], ["Tl", "2a", 0, 0, 0], ["Ag", "4e", 0, 0, 0.4048], ["Br", "2b", 0, 0, 0.5], ["Br", "4e", 0, 0, 0.3079], ["Br", "8g", 0, 0.5, 0.0875]], "relaxed_in": "r²SCAN+rVV10", "before_relaxation": {"source": "a calculated one from the Alexandria database", "space_group": "I4/mmm", "cell": {"a": 5.478, "c": 28.297}, "sites": [["Cs", "4e", 0, 0, 0.1782], ["Tl", "2a", 0, 0, 0], ["Ag", "4e", 0, 0, 0.4051], ["Br", "2b", 0, 0, 0.5], ["Br", "4e", 0, 0, 0.3092], ["Br", "8g", 0, 0.5, 0.0873]]}}, "values": {"formation_energy_eV_per_atom": -1.047, "energy_above_hull_meV_per_atom": 40, "cohesive_energy_eV_per_atom": 2.77, "band_gap_eV": 0.0, "states_at_fermi_level_per_eV_per_atom": 0.18, "unenhanced_sommerfeld_coefficient_mJ_per_K2_per_mol_of_atoms": 0.42, "density_g_per_cm3": 5.22, "volume_Å3_per_atom": 33.0, "magnetic_order": "none", "formation_energy_with_spin_orbit_eV_per_atom": -1.03, "band_gap_with_spin_orbit_eV": 0.0, "states_at_fermi_level_with_spin_orbit_per_eV_per_atom": 0.18, "dimensions_of_bonding": 3, "is_polar": false, "nearest_neighbours_Å": {"Ag–Br": 2.64, "Cs–Br": 3.58, "Tl–Br": 3.61}, "neighbours": {"Cs": "9 Br (1 at 3.58, 4 at 3.68 and 4 at 3.80 Å)", "Tl": "12 Br (8 at 3.61 and 4 at 3.78 Å) [TlBr₁₂ cuboctahedron]", "Ag": "6 Br (1 at 2.64 and 5 at 2.68 Å) [AgBr₆ octahedron, angles 85 to 95°]", "Br1": "2 Ag at 2.64 Å (180° apart) and 4 Tl at 3.78 Å", "Br2": "1 Ag at 2.68 Å and 5 Cs (1 at 3.58 and 4 at 3.80 Å)", "Br3": "2 Ag at 2.68 Å (171° apart), 2 Tl at 3.61 Å and 2 Cs at 3.68 Å"}, "lowest_mixture_of_other_formulas": [{"formula": "Cs2TlAgBr6", "space_group": "Fm-3m", "share_of_atoms": 0.833, "formation_energy_eV_per_atom": -1.218, "structure_is_from": "the Materials Project"}, {"formula": "AgBr", "space_group": "Fm-3m", "share_of_atoms": 0.167, "formation_energy_eV_per_atom": -0.436, "structure_is_from": "the Materials Project"}], "energy_above_that_mixture_meV_per_atom": 40}, "notes_on_the_results": {"notes": ["Through its 12 Br, Tl shares faces with 4 Tl and 8 Ag, and corners with 4 Tl. Through its 6 Br, Ag shares faces with 4 Tl, and corners with 5 Ag (Ag–Br–Ag 171 to 180°). That count leaves out Cs.", "No lower state came from starting with parallel or opposed spins.", "In our runs, under 1% of the halogen-rich crystals that began from a measured structure were metals without moments. So the real crystal may distort, split its valences or take moments, and have a gap, though HSE06 seldom opened one in such a metal's own structure."], "on_the_method": {"known_error": "On compounds with a large volume per atom in our tests, it missed measured formation enthalpies by 0.06 eV per atom and volumes by 1.7% on average. Its competing phases and elements may have used any of our builds. Put on one zero, their energies agreed within 0.13 meV per atom in nine of ten, but about one magnetic run in fifty ended in another state."}}, "run_times": {"relaxation_and_ground_state": ["The learned potential PET-MAD, first guess at the structure, which DFT may not use (12 atoms): 10 s on 4 vCPUs (AMD EPYC).", "Our DFT code, r²SCAN+rVV10 single point, 7 runs (12 atoms): from 11 s (64 k-points, light settings) to 29 s (64 k-points, spin-polarised, light settings) on 4 vCPUs (Intel Xeon), summing to 2.4 min.", "Our DFT code, r²SCAN+rVV10 single point, 8 runs (24 atoms, 32 k-points, spin-polarised, light settings): 12 to 21 s each on 16 vCPUs (Intel Xeon), summing to 2.1 min.", "Our DFT code, r²SCAN+rVV10 relaxation, 2 runs (12 atoms): 13 s (243 k-points, 3 steps) and 14 s (100 k-points, 5 steps) on 16 vCPUs (Intel Xeon).", "Our DFT code, r²SCAN+rVV10 single point with band energies (12 atoms, 128 k-points, bands at 65 k-points): 5 s on 16 vCPUs (AMD EPYC).", "Our DFT code, r²SCAN+rVV10 single point with density of states (12 atoms, 64 k-points, 512-point k-mesh for the density of states): 29 s on 16 vCPUs (Intel Xeon).", "Our DFT code, r²SCAN+rVV10+SOC single point with density of states (12 atoms, 64 k-points, 512-point k-mesh for the density of states): 29 s on 16 vCPUs (Intel Xeon).", "Together these used 67 vCPU-minutes."]}}